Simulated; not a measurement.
{"formula": "Zr9W4B", "space_group": "P6_3/mmc", "property": "plasma frequency and Fermi velocity", "method": {"name": "r²SCAN", "program": "The DFT code and BoltzTraP2 26.3.1", "known_error": "In our tests on 28 metals, its plasma frequencies missed the measured ones by 13% in the median and were mostly too high, most of all in the magnets Fe and FeSn, at 1.7 and 2.6 times the measured."}, "notes": ["BoltzTraP2 interpolated the bands from 216 irreducible k-points. The sums over the Fermi surface are at 300 K, without spin–orbit coupling. The plasma frequency is Drude's, unscreened. All electrons are taken to have one mean free path λ, which isn't calculated. Correlations that make electrons heavier are left out."], "structure": {"cell": {"a": 8.649, "c": 8.613}, "sites": [["Zr", "6h", 0.5397, 0.0794, 0.25], ["Zr", "12k", 0.2024, 0.4048, 0.0565], ["W", "2a", 0, 0, 0], ["W", "6h", 0.8908, 0.7816, 0.25], ["B", "2c", "1/3", "2/3", 0.25]], "relaxed_in": "r²SCAN", "starting_structure": "a calculated one from the Materials Project"}, "values": {"plasma_frequency_eV": 1.67, "rms_fermi_velocity_1e5_m_per_s": 1.73, "resistivity_times_mean_free_path_1e-16_ohm_m2": 32.8, "lowest_plasma_frequency_eV": 1.51, "highest_plasma_frequency_eV": 1.95, "resistivity_times_mean_free_path_along_best_axis_1e-16_ohm_m2": 23.9, "resistivity_times_mean_free_path_along_worst_axis_1e-16_ohm_m2": 40.3}, "ground_state": {"method": "r²SCAN", "program": "dft", "energy_above_hull_meV_per_atom": 58, "magnetic_order": "none"}, "notes_on_the_results": {"notes": ["The plasma frequency is 1.51 eV in the ab plane and 1.95 along c, with a root mean square of 1.67. On their own k-mesh, these sums have 0.71 states per eV and atom at the Fermi level.", "The resistivity times λ is 40.3 × 10⁻¹⁶ Ω m² in the ab plane and 23.9 along c, with a harmonic mean of 32.8."]}, "run_times": {"this_property": ["r²SCAN single point with band energies, 7 runs (28 atoms, 5×5×5 k-mesh): from 16 s (bands at 28 k-points) to 98 s (bands at 216 k-points) on 16 vCPUs (AMD EPYC), summing to 7.5 min.", "BoltzTraP2, band interpolation and Boltzmann transport, 4 runs (28 atoms): from 3 s (14 bands, 50 irreducible k-points) to 6 s (15 bands, 216 irreducible k-points) on 4 vCPUs (AMD EPYC), summing to 17 s.", "Together these used 2.0 vCPU-hours."]}}